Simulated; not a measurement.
{"formula": "Fe2MnSi", "space_group": "P4/mmm", "property": "magnetic ground state among collinear orders", "method": {"name": "r²SCAN", "program": "dft", "known_error": "On metals of V to Ni other than oxides and halides in our tests, it told rightly whether a magnet has a net moment or is an antiferromagnet in 82 of 96, made strong magnets' net moments 14% too large on average, and gave moments to 13 of 22 that have no magnetic order. Its competing phases and elements may have used any of our builds. Put on one zero, their energies agreed within 0.13 meV per atom in nine of ten, but about one magnetic run in fifty ended in another state."}, "notes": ["The moments are spins alone, and a site's is that within a sphere whose radius is about 0.4 of its atom's shortest bond.", "Moments that are too large can reverse the polarisation's sign, as they do in iron.", "r²SCAN puts the magnetic metals Cr, Fe and Co too low in energy beside many of their compounds, so one that has been made can seem unstable, most of all where that element is among its competing phases.", "In our tests r²SCAN made most magnetic metals' net moments too large, a few by over half. A weak moment can be several times too large, and even a large one may not be real."], "caution": "Some of these results are doubtful; see the notes after them.", "structure": {"cell": {"a": 3.536, "c": 3.724}, "sites": [["Fe", "2e", 0, 0.5, 0.5], ["Mn", "1a", 0, 0, 0], ["Si", "1c", 0.5, 0.5, 0]], "relaxed_in": "r²SCAN", "starting_structure": "a calculated one from the Alexandria database"}, "values": {"magnetic_order": "ferromagnetic", "kind_of_order_is_decided_in_this_method": true, "net_moment_μB_per_formula_unit": 7.22, "magnetisation_T": 1.81, "site_moments_μB": {"Fe": 2.44, "Mn": 2.7, "Si": -0.2}, "spin_polarisation_at_fermi_level_percent": -25, "list_of_orders": [{"order": "parallel spins", "energy_meV_per_magnetic_atom": 0}, {"order": "spins opposed in none of the Fe–Fe pairs at 2.50 Å, half of the Fe–Mn pairs at 2.57 Å and all of the Fe–Fe pairs at 3.72 Å", "energy_meV_per_magnetic_atom": 64}, {"order": "Fe opposed to Mn (spins opposed in none of the Fe–Fe pairs at 2.50 Å, all of the Fe–Mn pairs at 2.57 Å and none of the Fe–Fe pairs at 3.72 Å)", "energy_meV_per_magnetic_atom": 150}, {"order": "spins opposed in all of the Fe–Fe pairs at 2.50 Å, half of the Fe–Mn pairs at 2.57 Å and none of the Fe–Fe pairs at 3.72 Å", "energy_meV_per_magnetic_atom": 239}]}, "measured": ["Measured on Fe2MnSi (L2_1 full Heusler, Fm-3m): ordered moment 2.3 μB (for Mn, neutron diffraction).", "Measured on Fe2MnSi (L2_1, Fm-3m): saturation moment per atom 0.583 μB.", "Measured on Fe2MnSi (L21, Fm-3m): saturation moment per atom 0.44 μB (spontaneous magnetisation at 4.2 or 5 K).", "Measured on MnFe2Si (Fm-3m): saturation moment per atom 0.625 μB (isothermal magnetization at 100 K).", "Measured on MnFe2Si (Fm-3m): saturation moment per atom 0.525 μB (magnetization)."], "ground_state": {"method": "r²SCAN", "program": "dft", "energy_above_hull_meV_per_atom": 41}, "notes_on_the_results": {"notes": ["By their coarse meshes of k-points, the list's energies can be several meV off.", "The polarisation is averaged over about 0.1 eV, and is negative since it favours the minority spin.", "The crystal's relaxation moved far from the starting structure.", "This is the lowest state found from 27 collinear starts. The list's distances and energies, per Fe or Mn atom, are from rougher runs with fewer k-points, on one structure close to the final one. With the two compared states relaxed and with the full k-points, the best other state lies 58 meV per Fe or Mn atom higher. The list leaves out further states, from +253 up."]}}